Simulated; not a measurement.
{"formula": "Ca2AuGa", "space_group": "Amm2", "property": "Mössbauer parameters", "of": {"nucleus": "197Au"}, "method": {"name": "r²SCAN", "program": "dft", "known_error": "Those of linear gold(I) were 11 to 38% too small, and those of square-planar gold(III) up to 1.9 mm/s off, most of all where the measured one is near zero."}, "notes": ["Spin–orbit coupling is left out, which can move the gradients at and beside Au. In our tests it moved some heavy elements' by next to nothing, and Bi's in Bi₂Se₃ by over half.", "Where the asymmetry is near 1, the signs and Vzz's axis say little.", "The line was fitted to shifts from −1.47 to +2.45 mm/s, so one outside that range may be further off."], "structure": {"cell": {"a": 4.513, "b": 4.158, "c": 10.976}, "sites": [["Ca", "2a", 0, 0, 0], ["Ca", "2b", 0.5, 0, 0.2894], ["Au", "2a", 0, 0, 0.7093], ["Ga", "2b", 0.5, 0, 0.5797]], "relaxed_in": "r²SCAN", "starting_structure": "a calculated one from the Open Quantum Materials Database"}, "values": {"sites": {"Au": {"isomer_shift_mm_per_s": null, "quadrupole_splitting_mm_per_s": -3.38, "Vzz_1e21_V_per_m2": -28.4, "asymmetry": 0.87, "Vzz_axis": "along a"}}}, "ground_state": {"method": "r²SCAN", "program": "dft", "energy_above_hull_meV_per_atom": 46, "magnetic_order": "none"}, "notes_on_the_results": {"notes": ["The parameters are for atoms at rest. Velocities are for the γ ray of 77.3 keV. The splitting has the sign of eQVzz, for the ground level's tabulated quadrupole moment Q of +547 mb (Stone, IAEA, INDC(NDS)-0833, 2021).", "At Au the isomer shift comes out as +5.79 mm/s.", "By Löwdin's projections in the DFT code, Au's d orbitals hold 9.64 electrons, and dxy + dx²−y² − (dxz + dyz)/2 − dz² is +0.04, with z along the axis of Vzz. These counts move charge from anions to cations, so they compare only between sites with like neighbours, and to about 0.03 electron. A positive imbalance makes Vzz more positive, but uneven p orbitals, which aren't counted, often outweigh it.", "The isomer shift is against a source in Pt, from the density at the nucleus by a straight line that is fitted to the measured shifts of 12 sites. It misses those by nearly a fifth of their range, so the shift isn't given as a value."]}, "run_times": {"this_property": ["r²SCAN single point with electric field gradients (4 atoms, 10,240 k-points): 5.2 min on 4 vCPUs (Intel Xeon).", "r²SCAN single point with electric field gradients on a coarser k-mesh as a check (4 atoms, 3,900 k-points): 1.7 min on 4 vCPUs (Intel Xeon).", "r²SCAN single point (4 atoms, 2,112 k-points): 29 s on 4 vCPUs (AMD EPYC).", "Together these used 30 vCPU-minutes."]}}